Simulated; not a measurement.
{"step": "Al(CH3)2ClF* → Al(CH3)ClF* + CH3*", "face": "IrAl(110)", "about": "Part of a network of reactions for the thermal atomic layer deposition of IrAl on itself. The slab was cut from the crystal at rev-vdW-DF2's lattice (a = 3.006 Å), and is 6.5 Å thick, with its lowest 50% of atoms held and Al and Ir outermost. In rev-vdW-DF2 it had the lowest surface energy, by only 1 to 3%, of 8 endings of 5 low-index faces that aren't polar, each in its smallest cell, at chemical potentials midway between those of the film's equilibria with its two neighbouring solids. In rev-vdW-DF2's tests of this slab with Cl, CO and an adatom, a finer k-mesh than the energies' moved an energy of adsorption by up to 0.04 eV (2.2%), a wider cell (where the site was the same) by 0.02 eV (1.0%), and more held layers by 0.08 eV (4.1%), where the percentages are of those energies' mean size.", "method": "Plane-wave PAW DFT in our DFT code. rev-vdW-DF2 made the structures and vibrations, from starts that learned potentials proposed, and r²SCAN+rVV10, optB88-vdW and RPBE are single points on those structures. optB88-vdW is close kin to rev-vdW-DF2, so their agreement shows little, and RPBE has no dispersion, so it binds large fragments too weakly. A star marks what is adsorbed. Each fragment is alone in its cell on a clean face, where a film that grows is crowded and rough. Energies are electronic, with no zero-point energy unless they say so. The slab is Al32Ir32, with its lowest 32 atoms held, in a cell of 1.02 nm² by 22.5 Å, with a dipole correction. Its k-mesh is 2×2 shifted for structures and 3×3 for energies, which are extrapolated from a Gaussian smearing of 0.2 eV. Each energy had a search for lower electronic states. rev-vdW-DF2's also tested for a magnet, and the other methods have spin only where it found one. Wavenumbers are with the slab held still, so by the reduced mass the stretch of a bond to one of its atoms is too low, by up to about half where that atom is much the lighter. Reactants and products are each at their lowest found, and apart, from runs that aren't among those timed here. Atoms count as bonded within 1.22 times the sum of their covalent radii plus 0.1 Å, and hollows of different stacking aren't told apart.", "search": "The learned potential PET-MAD began 18 scans and 40 guesses with the bonds half made, and refined the lowest, which it also tried at 24 other places. Another learned potential climbed from 32 copies of the lowest tops. DFT tried 4 of the lowest paths, and a lower one may exist. Moves between sites and conformers are taken to be faster than the step. One calculator jumped between all these structures, which is the likely cause of any warning on its trajectory's energy.", "known_errors": ["Against 15 barriers of small molecules on Ru, Rh, Ir and NiAl, derived from measurements (three are those of functionals that match molecular beams, one of them RPBE), the mean absolute error was 0.41 eV (46% of the mean size) in rev-vdW-DF2, 0.50 (55%) in r²SCAN+rVV10, 0.35 (39%) in optB88-vdW and 0.16 (18%) in RPBE. On average rev-vdW-DF2 put the 7 from the gas 0.56 eV (77%) too low, the 5 splittings on the surface 0.29 eV (31%) too low and the 3 recombinations 0.28 eV (22%) too high. In rev-vdW-DF2, 29 differences between them of over 0.2 eV (0.87 on average) were 58% off, and 86% had the right sign. So rev-vdW-DF2 missed our pass mark (0.2 eV and 25%, with differences under 50% off and 85% right in sign). RPBE met it. Trends between faces are barely tested. No measured case had a halogen, a precursor or a large ligand, or was on Mo or a silicide.", "In all 26 whole reactions that were checked against tabulated enthalpies (of metal halides, carbonyls and RuO₄), all four methods put the way from the gaseous precursor to the film too far uphill, by a mean 1.6 to 1.9 eV a molecule (47% to 57% of the mean size). Their spread doesn't show this error, and how it's shared among the steps is unknown.", "A random 162 steps were searched again on PET-MAD alone, about three times as hard and from another seed. In rev-vdW-DF2 its top was over 0.1 eV lower (about 14% of a typical barrier) in 24, and that much higher in 11. Only 10 of the lower ones were converged saddles that lead to the products, and those were at most 0.5 eV lower.", "As a test of the program alone, VASP made r²SCAN+rVV10 single points on the same structures for 1099 steps of smaller fragments without spin. Its barriers differed from our DFT code's by a mean 0.004 eV (0.6% of their mean size), and by at most 0.03."], "outcome": "The top is a saddle that was converged on DFT's forces, with a negative curvature along its mode. DFT relaxations from its two sides gave the structures before and after it. Those could stop at 0.05 eV/Å, so either may be a shelf and no true minimum.", "top_above_the_reactants_eV": {"rev-vdW-DF2": -0.02, "r²SCAN+rVV10": -0.04, "optB88-vdW": 0.0, "RPBE": -0.01, "range": "0.04 eV, of values near zero (0.04 eV without RPBE)"}, "reaction_energy_eV": {"rev-vdW-DF2": -0.66, "r²SCAN+rVV10": -0.56, "optB88-vdW": -0.79, "RPBE": -0.84, "range": "0.28 eV, 39% of their mean size (0.23 eV without RPBE)", "signs": "agree"}, "rates": {"about": "By transition-state theory, at kT/h over the highest in free energy of the top and the two sides, with no tunnelling, diffusion or count of equivalent paths. Where two fragments meet, a constant is per site, and is to be multiplied by both coverages. The adsorbate's atoms vibrate harmonically on a rigid slab, with imaginary modes and those under 50 cm⁻¹ raised to that, which understates the entropy of what is loosely bound.", "°C": [200, 300, 400], "forward": {"rev-vdW-DF2_zero_point_change_to_the_top_eV": -0.02, "rev-vdW-DF2_prefactor_over_the_top_at_300_°C_per_s": "2.4e+12", "log10_rate_constant_per_s": {"rev-vdW-DF2": [12.8, 12.8, 12.7], "r²SCAN+rVV10": [13.0, 12.9, 12.9], "optB88-vdW": [12.7, 12.6, 12.6], "RPBE": [12.8, 12.7, 12.7], "range": [0.3, 0.3, 0.3], "range_without_RPBE": [0.3, 0.3, 0.3]}}, "backward": {"rev-vdW-DF2_zero_point_change_to_the_top_eV": 0.0, "rev-vdW-DF2_prefactor_over_the_top_at_300_°C_per_s": "1.7e+11", "log10_rate_constant_per_s": {"rev-vdW-DF2": [4.4, 5.6, 6.4], "r²SCAN+rVV10": [5.7, 6.7, 7.3], "optB88-vdW": [2.9, 4.4, 5.3], "RPBE": [2.5, 4.0, 5.0], "range": [3.2, 2.7, 2.3], "range_without_RPBE": [2.8, 2.3, 2.0]}}}, "in_rev-vdW-DF2": {"apart": {"Al(CH3)2ClF*": "Al to 2 Al and 2 Ir; C to 1 Ir (×2); Cl to 1 Al", "Al(CH3)ClF*": "Al to 1 Al and 1 Ir; Cl to 1 Ir; F to 1 Al", "CH3*": "C to 1 Ir"}, "along_the_path": {"before": {"eV_against_the_top_on_the_structures_mesh": 0.0, "parting_Al1–C6_Å": 2.52, "bonded": "Al to 2 Al and 2 Ir; C to 1 Ir (×2); Cl to 1 Al"}, "top": {"eV_against_the_top_on_the_structures_mesh": 0.0, "parting_Al1–C6_Å": 2.69, "bonded": "Al to 2 Al and 2 Ir; C to 1 Ir (×2); Cl to 1 Al"}, "after": {"eV_against_the_top_on_the_structures_mesh": -0.02, "parting_Al1–C6_Å": 2.86, "bonded": "Al to 2 Al and 2 Ir; C to 1 Ir (×2); H to 1 Ir; Cl to 1 Al"}}, "at_the_top": {"bonds_to_the_slab_Å": {"Al1–Ir(s)": [2.53, 2.55], "Al1–Al(s)": [2.84, 3.02], "C2–Ir(s)": [2.25], "C6–Ir(s)": [2.22], "Cl10–Al(s)": [2.69]}, "own_bonds_Å": {"Al1–C2": 2.34, "Al1–Cl10": 2.21, "Al1–F11": 1.68}, "bader_charge_e": 0.11, "bader_charges_e": {"Al1": 2.3, "C2": -0.36, "C6": -0.27, "Cl10": -0.82, "F11": -0.87}, "work_function_eV": {"clean": 5.22, "with_it": 5.27}, "d_band_centre_of_the_bonded_atoms_when_clean_eV": -1.69, "largest_move_of_a_slab_atom_Å": 0.26, "wavenumbers_cm-1": "53 55 78 110 120 152 157 177 196 233 250 283 309 391 400 407 728 734 763 774 783 1239 1242 1334 1391 1410 1433 2543 2869 2905 2944 3006 3020", "structure_Å": "Al1 0.00 0.00 1.96; C2 -1.08 -2.07 2.10; H3 -1.43 -1.36 2.88; H4 -0.20 -2.60 2.50; H5 -1.91 -2.79 2.06; C6 1.71 2.07 1.93; H7 2.39 1.39 2.46; H8 0.89 2.36 2.60; H9 2.30 3.04 1.82; Cl10 -1.62 1.27 2.78; F11 1.08 -0.51 3.14; Al(s) 1.83 -1.30 -0.07; Al(s) -1.76 1.23 0.09; Ir(s) 0.99 1.28 -0.01; Ir(s) -0.86 -1.33 -0.01"}}, "notes": ["In r²SCAN+rVV10 the top lies below the reactants or the products, so the barrier is only the rise to the higher of those."], "doubts": ["Some of these results are doubtful; see the notes after them."], "notes_on_the_results": {"doubts": ["On a rigid slab the saddle has no imaginary mode, so its lowest one is left out of the rates."]}, "run_times": ["a search for a fragment's poses with the learned potential PET-MAD (75 atoms): 566 s on 16 vCPUs (AMD EPYC).", "a search for a step's saddles with the learned potential PET-MAD (75 atoms): 1,047 s on 16 vCPUs (Intel Xeon).", "rev-vdW-DF2 search for a saddle and its ends in our DFT code, with the learned potential PET-MAD choosing the steps, 2 runs (75 atoms): 236 to 480 s each on 16 vCPUs (AMD EPYC).", "rev-vdW-DF2 relaxation of a slab in our DFT code (64 atoms): 18 s on 16 vCPUs (AMD EPYC).", "rev-vdW-DF2 single point on a slab in our DFT code, with a search for lower electronic states, 3 runs (64 to 75 atoms): 18 to 299 s each on 16 vCPUs (AMD EPYC, Intel Xeon).", "r²SCAN+rVV10 single point on a slab in our DFT code, with a search for lower electronic states, 2 runs (64 to 75 atoms): 67 to 700 s each on 16 vCPUs (AMD EPYC, Intel Xeon).", "optB88-vdW single point on a slab in our DFT code, with a search for lower electronic states, 2 runs (64 to 75 atoms): 24 to 104 s each on 16 vCPUs (AMD EPYC).", "RPBE single point on a slab in our DFT code, with a search for lower electronic states, 2 runs (64 to 75 atoms): 18 to 69 s each on 16 vCPUs (AMD EPYC, Intel Xeon).", "searches for saddles and their ends with a learned potential, and not DFT (75 atoms): 23 s on one shared H100.", "rev-vdW-DF2 force constants of an adsorbate by finite differences in our DFT code, 2 runs (75 atoms): 353 to 523 s each on 16 vCPUs (AMD EPYC)."]}